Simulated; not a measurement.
{"material": "ZnO with Ca on 25% of the cation sites, as a (0001) film at +1% biaxial strain", "series": ["ZnO with 12 X on cation sites, in a cell of 48 formula units, as a film at +1% strain: the element X changes", "ZnO with n Ca on cation sites, in a cell of 48 formula units, as a film at +1% strain: the number n changes", "ZnO with 12 Ca on cation sites, in a cell of 48 formula units, as a film: the strain changes"], "method": "Plane-wave PAW DFT in our DFT code, with static nuclei, in a neutral periodic cell of 48 formula units, Zn36Ca12O48. Structures were searched with the learned potential PET-MAD, which also proposed the steps, and relaxed on r²SCAN+rVV10's forces at the k-point (¼, ¼, ¼). Values in r²SCAN, PBEsol and LDA are each relaxed again in that functional, on its own lattice, and HSE06's are single points on the r²SCAN+rVV10 structures. Energies, gaps and charges are taken on four k-points that include Γ, after a search for lower electronic states, which also tries spin in the main method, and in the others if the gap is narrow. A gap is between the last filled and the first empty level there, a defect's included. The smooth cutoff is centred at 570 eV, or 510 eV in HSE06. The film is a bulk cell with no surfaces, whose plane is held at this strain from the same composition's stress-free wurtzite phase (positive is tensile). Its height is free. The cations are in one fixed quasi-random arrangement. Coordinations are Hoppe's effective ones, with their weighted bond lengths. The dopants' and vacancies' sites aren't searched again in the reversed state, so it can differ in energy. Uniform reversal is a climbing elastic band on which the columns of atoms along c are held in step. The atoms are otherwise free. A barrier is its top over the starting state. That top wasn't tested for a second unstable direction, so a lower way may lie beside it. The polarisation is half the charge that a reversal moves along c, by Berry phases. Those phases, and the images' and the reversed state's energies, are at (¼, ¼, ¼). The steepest slope is the field along c at which the band's own path would run downhill throughout. Nothing is relaxed in a field, so it only estimates the intrinsic coercive field. Real films switch by nuclei and moving walls, at lower fields. The free path holds no atoms, and its barrier depends on the cell's size. It was searched with PET-MAD, on which its way between the saddles rests. The other methods have only the saddle that is highest in the main one.", "known_errors": ["The checks against measurements give mean differences, for r²SCAN+rVV10 unless another method is named. Our marks were set beforehand. A value's is in brackets, and changes between compositions or stresses have to be within 50% of their size, with 80% going the right way.", "The polarisation, against the remanent one of AlScN, AlBN, AlYN, AlGdN, GaScN and ZnMgO films: 7% off on 15 values (mark 10%); the changes are 37% off; 6 of 6 go the right way. This met our marks.", "The steepest slope of a uniform reversal's energy against its polarisation, in stress-free cells, against alloy films' coercive fields: 4.0 times as large on 9 values (mark 50%). This missed our marks. In clamped AlScN it's 6 times. Films switch by nuclei and moving walls.", "That slope's relative changes, against those of coercive fields: the changes are 39% off; 12 of 14 go the right way. This met our marks.", "Barriers have no measured values. Other dopants weren't checked, nor the effects of vacancies.", "VASP's r²SCAN+rVV10 differs by 1% on 6 barriers (of 228 meV per formula unit on average).", "In undoped crystals, on 24 barriers (of 409 meV per formula unit on average), the differences from the RPA are 3% for r²SCAN+rVV10, 4% for r²SCAN, 8% for PBEsol, 4% for LDA and 2% for HSE06.", "The free path is searched twice, the second time harder, and the lower sound one is kept. ", "Our DFT code warns that the Berry phases' mesh is coarse, but 2×2×4 k-points changed 7 polarisations by 0.2% at most.", "Another quasi-random arrangement of the dopants changed 12 uniform barriers by 4% on average, and 19 meV per formula unit at most."], "starting_state": {"r²SCAN+rVV10": {"a_A": 3.404, "c_A": 5.125, "c_over_a": 1.505, "mean_u": 0.4016, "least_and_most_buckling_of_a_column_A": [0.2, 0.61], "volume_per_cation_site_A3": 25.72, "by_element": {"Zn": {"coordination": 4.0, "bond_A": 1.984, "bader_charge_e": 1.27}, "Ca": {"coordination": 4.2, "bond_A": 2.232, "bader_charge_e": 1.54}, "O": {"coordination": 3.7, "bond_A": 2.018, "bader_charge_e": -1.34}}, "mean_stress_in_the_plane_GPa": 1.4}, "gap_eV": {"r²SCAN+rVV10": 1.87, "HSE06": 3.12}}, "uniform_reversal": {"by the layered hexagonal structure": {"motion": "Each buckled layer flattens, and buckles the other way.", "barrier_meV_per_formula_unit": {"r²SCAN+rVV10": 121.8, "r²SCAN": 129.4, "PBEsol": 130.9, "LDA": 134.9, "HSE06": 157.3}, "polarisation_uC_per_cm2": {"r²SCAN+rVV10": 64.4, "r²SCAN": 65.0, "PBEsol": 66.9, "LDA": 67.7}, "steepest_slope_as_a_field_there_and_back_MV_per_cm": {"r²SCAN+rVV10": [16.6, 16.0], "r²SCAN": [17.2, 17.1], "PBEsol": [17.0, 16.5], "LDA": [18.0, 17.4]}, "reversed_state's_energy_meV_per_formula_unit": {"r²SCAN+rVV10": 4.5, "r²SCAN": 4.6, "PBEsol": 4.6, "LDA": 4.8}, "r²SCAN+rVV10": {"anions'_mean_travel_against_the_cations_A": 1.004, "effective_charge_of_an_anion_over_that_travel_e": -2.06, "images": {"charge_switched_uC_per_cm2": [0.0, 1.4, 5.4, 12.3, 23.9, 42.1, 64.6, 86.2, 104.5, 116.1, 123.2, 127.0, 128.8], "energy_meV_per_formula_unit": [0.0, 1.4, 8.8, 26.5, 56.7, 99.2, 122.0, 100.6, 58.8, 29.9, 13.3, 6.2, 4.5], "largest_force_left_eV_per_A": 0.04}}, "top": {"r²SCAN+rVV10": {"a_A": 3.404, "c_A": 4.764, "c_over_a": 1.4, "mean_u": 0.4998, "least_and_most_buckling_of_a_column_A": [-0.01, 0.02], "volume_per_cation_site_A3": 23.91, "by_element": {"Zn": {"coordination": 3.4, "bond_A": 1.939, "bader_charge_e": 1.28}, "Ca": {"coordination": 4.6, "bond_A": 2.209, "bader_charge_e": 1.51}, "O": {"coordination": 3.4, "bond_A": 1.984, "bader_charge_e": -1.34}}, "mean_stress_in_the_plane_GPa": -9.6}, "gap_eV": {"r²SCAN+rVV10": 2.16, "HSE06": 3.45}}}}, "lowest_free_path_found": {"search": "PET-MAD relaxed 10 paths, towards 1 reversed state. The one that was kept, by its r²SCAN+rVV10 top, began as the route by the layered hexagonal structure, taken by single columns. It has 16 high summits in PET-MAD, of which r²SCAN+rVV10 refined 1.", "barrier_meV_per_formula_unit": {"r²SCAN+rVV10": 43.7, "r²SCAN": 39.7, "PBEsol": 38.3, "LDA": 44.0, "HSE06": 37.0}, "r²SCAN+rVV10": {"barrier_eV_per_cell": 2.1, "barrier_over_the_lowest_uniform_one": 0.36, "columns_at_the_top": {"under a fifth of the way": 9, "on their way": 1, "over four fifths of the way": 14}}, "top": {"r²SCAN+rVV10": {"a_A": 3.404, "c_A": 5.193, "c_over_a": 1.525, "mean_u": 0.5232, "least_and_most_buckling_of_a_column_A": [-0.64, 0.65], "volume_per_cation_site_A3": 26.06, "by_element": {"Zn": {"coordination": 3.9, "bond_A": 1.978, "bader_charge_e": 1.27}, "Ca": {"coordination": 4.3, "bond_A": 2.239, "bader_charge_e": 1.54}, "O": {"coordination": 3.7, "bond_A": 2.014, "bader_charge_e": -1.34}}, "mean_stress_in_the_plane_GPa": 0.5}, "gap_eV": {"r²SCAN+rVV10": 1.88, "HSE06": 3.15}}}, "changes": {"from": "ZnO with Ca on 25% of the cation sites, as a (0001) film at 0% biaxial strain", "the barrier to uniform reversal by the layered hexagonal structure, in meV per formula unit": {"r²SCAN+rVV10": -32.9, "r²SCAN": -34.6, "PBEsol": -34.8, "LDA": -36.0, "HSE06": -42.3, "methods_agree_on_the_sign": "yes"}, "the barrier on the lowest free path found, in meV per formula unit": {"r²SCAN+rVV10": -2.5, "r²SCAN": -1.9, "PBEsol": -2.0, "LDA": -2.4, "HSE06": -1.0, "methods_agree_on_the_sign": "too close to tell"}, "the polarisation that reverses by the layered hexagonal structure, in μC/cm²": {"r²SCAN+rVV10": -5.5, "r²SCAN": -5.3, "PBEsol": -5.3, "LDA": -5.7, "methods_agree_on_the_sign": "yes"}}, "r²SCAN+rVV10_structure_at_the_top_by_the_layered_hexagonal_structure": {"cell_A": [[10.212, 0.0, 0.0], [0.0, 11.792, 0.0], [0.0, 0.0, 9.529]], "fractional_positions": {"Zn": "0.9981 0.0134 0.9765; 0.1533 0.2546 0.9739; 0.9969 0.1671 0.2313; 0.1759 0.4091 0.2244; 0.9980 0.0039 0.4743; 0.1537 0.2491 0.4760; 0.9843 0.1694 0.7200; 0.1632 0.4159 0.7210; 0.0111 0.4972 0.9647; 0.9865 0.6724 0.2319; 0.1668 0.9306 0.2217; 0.0063 0.5062 0.4828; 0.1442 0.7582 0.4760; 0.9775 0.6670 0.7196; 0.1617 0.9254 0.7286; 0.3301 0.1767 0.2259; 0.5176 0.4062 0.2318; 0.5109 0.2447 0.4804; 0.3389 0.4927 0.9723; 0.4820 0.7357 0.9741; 0.5045 0.9163 0.2290; 0.4867 0.7460 0.4759; 0.5102 0.9089 0.7221; 0.8329 0.2537 0.9776; 0.6699 0.1549 0.2292; 0.6752 0.9947 0.4771; 0.8278 0.2495 0.4734; 0.6758 0.1560 0.7273; 0.8504 0.4151 0.7225; 0.6873 0.5061 0.9779; 0.8168 0.7456 0.9714; 0.8464 0.9171 0.2377; 0.6878 0.5017 0.4720; 0.8205 0.7507 0.4777; 0.6632 0.6718 0.7227; 0.8462 0.9159 0.7130", "Ca": "0.1265 0.7608 0.9754; 0.3460 0.0040 0.9788; 0.5111 0.2585 0.9828; 0.3402 0.0016 0.4741; 0.3230 0.1751 0.7260; 0.5294 0.4214 0.7231; 0.2991 0.6569 0.2242; 0.3408 0.4855 0.4725; 0.3103 0.6679 0.7241; 0.6885 0.9821 0.9753; 0.8626 0.4162 0.2261; 0.6503 0.6701 0.2257", "O": "0.0006 0.0067 0.2293; 0.1607 0.2469 0.2259; 0.9937 0.1660 0.4753; 0.1509 0.4089 0.4670; 0.9985 0.0090 0.7216; 0.1365 0.2590 0.7254; 0.9934 0.1732 0.9769; 0.1717 0.4175 0.9791; 0.0417 0.5209 0.2240; 0.1355 0.7719 0.2211; 0.9872 0.6669 0.4820; 0.1542 0.9178 0.4761; 0.0077 0.5056 0.7232; 0.1296 0.7648 0.7296; 0.9612 0.6483 0.9702; 0.1590 0.9385 0.9734; 0.3391 0.0082 0.2269; 0.5051 0.2408 0.2279; 0.3318 0.1902 0.4782; 0.5353 0.4065 0.4816; 0.3390 0.9871 0.7218; 0.5189 0.2390 0.7333; 0.3195 0.1856 0.9733; 0.5143 0.4404 0.9693; 0.3488 0.4740 0.2290; 0.4692 0.7613 0.2358; 0.3114 0.6741 0.4767; 0.5205 0.9065 0.4808; 0.3293 0.4836 0.7169; 0.5011 0.7462 0.7142; 0.3174 0.6577 0.9741; 0.5086 0.8917 0.9699; 0.6725 0.9903 0.2252; 0.8300 0.2363 0.2390; 0.6686 0.1572 0.4731; 0.8465 0.4158 0.4729; 0.6762 0.9933 0.7276; 0.8253 0.2547 0.7123; 0.6865 0.1619 0.9824; 0.8454 0.4139 0.9760; 0.6721 0.4892 0.2192; 0.8329 0.7577 0.2405; 0.6559 0.6624 0.4712; 0.8388 0.9159 0.4765; 0.7079 0.5172 0.7307; 0.8220 0.7565 0.7093; 0.6551 0.6683 0.9780; 0.8726 0.8958 0.9744"}}, "run_times": ["one route's r²SCAN+rVV10 relaxations and elastic bands in our DFT code, with starts and steps from PET-MAD (96 atoms): 1,265 s on 8 vCPUs (AMD EPYC 9755).", "a search for paths with PET-MAD, and its r²SCAN+rVV10 saddles in our DFT code, 2 runs (96 atoms): 2,283 to 3,958 s each on 16 vCPUs (AMD EPYC 9755, Intel Xeon 6975P-C).", "r²SCAN+rVV10 single points in our DFT code, with a search for lower electronic states and Bader charges (96 atoms): 565 s on 8 vCPUs (AMD EPYC 9755).", "the phases, bands and saddle relaxed again in r²SCAN, in our DFT code, with steps from PET-MAD (96 atoms): 597 s on 8 vCPUs (AMD EPYC 9755).", "r²SCAN single points in our DFT code, with a search for lower electronic states (96 atoms): 97 s on 8 vCPUs (AMD EPYC 9755).", "the phases, bands and saddle relaxed again in PBEsol, in our DFT code, with steps from PET-MAD (96 atoms): 716 s on 8 vCPUs (AMD EPYC 9755).", "PBEsol single points in our DFT code, with a search for lower electronic states (96 atoms): 79 s on 8 vCPUs (AMD EPYC 9755).", "the phases, bands and saddle relaxed again in LDA, in our DFT code, with steps from PET-MAD (96 atoms): 480 s on 8 vCPUs (AMD EPYC 9755).", "LDA single points in our DFT code, with a search for lower electronic states (96 atoms): 80 s on 8 vCPUs (AMD EPYC 9755).", "HSE06 single points in our DFT code, with a search for lower electronic states (96 atoms): 31 s on one H100.", "r²SCAN+rVV10 single points in our DFT code, with a search for lower electronic states and Berry phases (96 atoms): 277 s on 8 vCPUs (AMD EPYC 9755).", "r²SCAN single points in our DFT code, with a search for lower electronic states and Berry phases (96 atoms): 242 s on 8 vCPUs (AMD EPYC 9755).", "PBEsol single points in our DFT code, with a search for lower electronic states and Berry phases (96 atoms): 198 s on 8 vCPUs (AMD EPYC 9755).", "LDA single points in our DFT code, with a search for lower electronic states and Berry phases (96 atoms): 181 s on 8 vCPUs (AMD EPYC 9755)."]}